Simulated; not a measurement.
{"formula": "KTlGeF6", "space_group": "P312", "property": "electric field gradients and quadrupole couplings", "method": {"name": "r²SCAN", "program": "dft", "known_error": "In our tests on 74 crystals, 83 quadrupole couplings of various elements lay typically 10% from the measured ones, and within 25% four times in five, though small ones can be far off."}, "notes": ["The gradients are for atoms at rest. Vzz is the tensor's principal value of largest size. A coupling is the size of eQVzz/h, for the isotope's tabulated quadrupole moment Q (Stone, IAEA, INDC(NDS)-0833, 2021).", "Spin–orbit coupling is left out, which can move the gradients at and beside Tl. In our tests it moved some heavy elements' by next to nothing, and Bi's in Bi₂Se₃ by over half.", "We haven't compared a gradient at Tl with measurement, so the known error doesn't cover it.", "The remaining notes are on the crystal's structure and ground state.", "Without spin–orbit coupling, the gap in r²SCAN of a halide of Tl or Pb is typically about 10% too narrow.", "With spin–orbit coupling a gap in r²SCAN is usually too narrow, so it needn't be nearer the real one than the gap without."], "structure": {"cell": {"a": 6.143, "c": 5.142}, "sites": [["K", "1a", 0, 0, 0], ["Tl", "1d", "1/3", "2/3", 0.5], ["Ge", "1e", "2/3", "1/3", 0], ["F", "6l", 0.4254, 0.091, 0.7992]], "relaxed_in": "r²SCAN", "starting_structure": "a calculated one from the Alexandria database"}, "values": {"sites": {"K": {"Vzz_1e21_V_per_m2": 3.03, "asymmetry": 0.0, "Vzz_axis": "along c", "isotope": "39K", "quadrupole_coupling_size_MHz": 4.42, "highest_NQR_line_MHz": 2.21}, "Tl": {"Vzz_1e21_V_per_m2": 1.11, "asymmetry": 0.0}, "Ge": {"Vzz_1e21_V_per_m2": 0.54, "asymmetry": 0.0, "isotope": "73Ge", "quadrupole_coupling_size_MHz": 2.58, "highest_NQR_line_MHz": 0.43}, "F": {"Vzz_1e21_V_per_m2": 13.7, "asymmetry": 0.1}}}, "ground_state": {"method": "r²SCAN", "program": "dft", "energy_above_hull_meV_per_atom": 57, "magnetic_order": "none"}, "run_times": {"this_property": ["r²SCAN single point with electric field gradients (9 atoms, 288 k-points): 13 s on 4 vCPUs (Intel Xeon)."]}}